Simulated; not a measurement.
{"step": "CNH2* → NH2* + C*", "face": "Al₃Ta(110)", "about": "Part of a network of reactions for the thermal atomic layer deposition of Al3Ta on itself. The slab was cut from the crystal at rev-vdW-DF2's lattice (a = 3.846, c = 8.550 Å), and is 8.1 Å thick, with its lowest 57% of atoms held and Al outermost. In rev-vdW-DF2 it had the lowest surface energy of 23 endings of 9 low-index faces that aren't polar, each in its smallest cell, at chemical potentials midway between those of the film's equilibria with its two neighbouring solids. In rev-vdW-DF2's tests of this slab with Cl, CO and an adatom, a finer k-mesh than the energies' moved an energy of adsorption by up to 0.01 eV (0.7%), a wider cell (where the site was the same) by 0.01 eV (0.6%), and more held layers by 0.04 eV (2.3%), where the percentages are of those energies' mean size.", "method": "Plane-wave PAW DFT in our DFT code. rev-vdW-DF2 made the structures and vibrations, from starts that learned potentials proposed, and r²SCAN+rVV10, optB88-vdW and RPBE are single points on those structures. optB88-vdW is close kin to rev-vdW-DF2, so their agreement shows little, and RPBE has no dispersion, so it binds large fragments too weakly. A star marks what is adsorbed. Each fragment is alone in its cell on a clean face, where a film that grows is crowded and rough. Energies are electronic, with no zero-point energy unless they say so. The slab is Al66Ta18, with its lowest 48 atoms held, in a cell of 1.40 nm² by 25 Å, with a dipole correction. Its k-mesh is 2×2 shifted for structures and 3×3 for energies, which are extrapolated from a Gaussian smearing of 0.2 eV. Each energy had a search for lower electronic states. rev-vdW-DF2's also tested for a magnet, and the other methods have spin only where it found one. Wavenumbers are with the slab held still, so by the reduced mass the stretch of a bond to one of its atoms is too low, by up to about half where that atom is much the lighter. Reactants and products are each at their lowest found, and apart, from runs that aren't among those timed here. Atoms count as bonded within 1.22 times the sum of their covalent radii plus 0.1 Å, and hollows of different stacking aren't told apart.", "search": "The learned potential PET-MAD began 18 scans and 40 guesses with the bonds half made, and refined the lowest, which it also tried at 24 other places. Another learned potential climbed from 32 copies of the lowest tops. DFT tried 2 of the lowest paths, and a lower one may exist. Moves between sites and conformers are taken to be faster than the step. One calculator jumped between all these structures, which is the likely cause of any warning on its trajectory's energy.", "known_errors": ["Against 15 barriers of small molecules on Ru, Rh, Ir and NiAl, derived from measurements (three are those of functionals that match molecular beams, one of them RPBE), the mean absolute error was 0.41 eV (46% of the mean size) in rev-vdW-DF2, 0.50 (55%) in r²SCAN+rVV10, 0.35 (39%) in optB88-vdW and 0.16 (18%) in RPBE. On average rev-vdW-DF2 put the 7 from the gas 0.56 eV (77%) too low, the 5 splittings on the surface 0.29 eV (31%) too low and the 3 recombinations 0.28 eV (22%) too high. In rev-vdW-DF2, 29 differences between them of over 0.2 eV (0.87 on average) were 58% off, and 86% had the right sign. So rev-vdW-DF2 missed our pass mark (0.2 eV and 25%, with differences under 50% off and 85% right in sign). RPBE met it. Trends between faces are barely tested. No measured case had a halogen, a precursor or a large ligand, or was on Mo or a silicide.", "A random 162 steps were searched again on PET-MAD alone, about three times as hard and from another seed. In rev-vdW-DF2 its top was over 0.1 eV lower (about 14% of a typical barrier) in 24, and that much higher in 11. Only 10 of the lower ones were converged saddles that lead to the products, and those were at most 0.5 eV lower.", "As a test of the program alone, VASP made r²SCAN+rVV10 single points on the same structures for 1099 steps of smaller fragments without spin. Its barriers differed from our DFT code's by a mean 0.004 eV (0.6% of their mean size), and by at most 0.03."], "outcome": "The top is a saddle that was converged on DFT's forces, with a negative curvature along its mode. DFT relaxations from its two sides gave the structures before and after it. Those could stop at 0.05 eV/Å, so either may be a shelf and no true minimum.", "top_above_the_reactants_eV": {"rev-vdW-DF2": 0.78, "r²SCAN+rVV10": 0.85, "optB88-vdW": 0.71, "RPBE": 0.81, "range": "0.14 eV, 18% of their mean size (0.14 eV without RPBE)"}, "reaction_energy_eV": {"rev-vdW-DF2": -0.66, "r²SCAN+rVV10": -0.7, "optB88-vdW": -0.75, "RPBE": -0.65, "range": "0.10 eV, 14% of their mean size (0.09 eV without RPBE)", "signs": "agree"}, "rates": {"about": "By transition-state theory, at kT/h over the highest in free energy of the top and the two sides, with no tunnelling, diffusion or count of equivalent paths. Where two fragments meet, a constant is per site, and is to be multiplied by both coverages. The adsorbate's atoms vibrate harmonically on a rigid slab, with imaginary modes and those under 50 cm⁻¹ raised to that, which understates the entropy of what is loosely bound.", "°C": [200, 300, 400], "forward": {"rev-vdW-DF2_zero_point_change_to_the_top_eV": -0.08, "rev-vdW-DF2_prefactor_over_the_top_at_300_°C_per_s": "1.1e+13", "log10_rate_constant_per_s": {"rev-vdW-DF2": [5.5, 6.9, 7.9], "r²SCAN+rVV10": [4.8, 6.3, 7.3], "optB88-vdW": [6.3, 7.5, 8.4], "RPBE": [5.2, 6.6, 7.6], "range": [1.5, 1.2, 1.1], "range_without_RPBE": [1.5, 1.2, 1.1]}}, "backward": {"rev-vdW-DF2_zero_point_change_to_the_top_eV": -0.04, "rev-vdW-DF2_prefactor_over_the_top_at_300_°C_per_s": "9.0e+12", "log10_rate_constant_per_s": {"rev-vdW-DF2": [-2.0, 0.7, 2.5], "r²SCAN+rVV10": [-3.2, -0.4, 1.7], "optB88-vdW": [-2.2, 0.5, 2.4], "RPBE": [-2.3, 0.4, 2.3], "range": [1.2, 1.1, 0.8], "range_without_RPBE": [1.2, 1.1, 0.8]}}}, "in_rev-vdW-DF2": {"apart": {"CNH2*": "C to 2 Al and 1 Ta; N to 1 Al", "C*": "C to 3 Al and 1 Ta", "NH2*": "N to 2 Al"}, "along_the_path": {"before": {"eV_against_the_top_on_the_structures_mesh": -0.74, "parting_C1–N2_Å": 1.48, "bonded": "C to 3 Al and 1 Ta; N to 1 Al"}, "top": {"eV_against_the_top_on_the_structures_mesh": 0.0, "parting_C1–N2_Å": 2.1, "bonded": "C to 3 Al and 1 Ta; N to 1 Al"}, "after": {"eV_against_the_top_on_the_structures_mesh": -1.89, "parting_C1–N2_Å": 3.04, "bonded": "C to 3 Al and 1 Ta; N to 2 Al"}}, "at_the_top": {"bonds_to_the_slab_Å": {"C1–Al(s)": [1.96, 2.03, 2.21], "C1–Ta(s)": [2.04], "N2–Al(s)": [1.89]}, "own_bonds_Å": {"N2–H3": 1.02, "N2–H4": 1.02}, "bader_charge_e": -2.57, "bader_charges_e": {"C1": -2.05, "N2": -1.24, "H3": 0.36, "H4": 0.35}, "work_function_eV": {"clean": 4.01, "with_it": 3.83}, "d_band_centre_of_the_bonded_atoms_when_clean_eV": 0.47, "largest_move_of_a_slab_atom_Å": 0.24, "wavenumbers_cm-1": "319i 142 377 466 486 523 587 618 637 1493 3364 3481", "structure_Å": "C1 0.00 0.00 0.17; N2 0.09 -1.24 1.86; H3 0.93 -0.83 2.26; H4 -0.70 -1.13 2.51; Ta(s) 1.49 -0.12 -1.23; Al(s) -1.43 -0.12 -1.17; Al(s) 0.12 2.02 0.16; Al(s) 0.09 -2.20 0.24"}}, "notes_on_the_results": {"doubts": ["The minimum just after the top lies 0.46 eV below the products apart, so the way back from there is that much higher."]}, "run_times": ["a search for a fragment's poses with the learned potential PET-MAD (88 atoms): 418 s on 16 vCPUs (Intel Xeon).", "a search for a step's saddles with the learned potential PET-MAD (88 atoms): 1,628 s on 16 vCPUs (Intel Xeon).", "rev-vdW-DF2 search for a saddle and its ends in our DFT code, with the learned potential PET-MAD choosing the steps (88 atoms): 1,238 s on 16 vCPUs (Intel Xeon).", "rev-vdW-DF2 relaxation of a slab in our DFT code (84 atoms): 35 s on 16 vCPUs (AMD EPYC).", "rev-vdW-DF2 single point on a slab in our DFT code, with a search for lower electronic states, 3 runs (84 to 88 atoms): 18 to 737 s each on 16 vCPUs (AMD EPYC, Intel Xeon).", "r²SCAN+rVV10 single point on a slab in our DFT code, with a search for lower electronic states, 2 runs (84 to 88 atoms): 126 to 237 s each on 16 vCPUs (AMD EPYC, Intel Xeon).", "optB88-vdW single point on a slab in our DFT code, with a search for lower electronic states, 2 runs (84 to 88 atoms): 29 to 50 s each on 16 vCPUs (AMD EPYC).", "RPBE single point on a slab in our DFT code, with a search for lower electronic states, 2 runs (84 to 88 atoms): 28 to 76 s each on 16 vCPUs (AMD EPYC, Intel Xeon).", "searches for saddles and their ends with a learned potential, and not DFT (88 atoms): 18 s on one shared H100.", "rev-vdW-DF2 force constants of an adsorbate by finite differences in our DFT code (88 atoms): 488 s on 16 vCPUs (Intel Xeon)."]}